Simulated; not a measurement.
{"formula": "CdIn2O4", "space_group": "Fd-3m", "property": "the gap, split-off energies, and Rashba and valley splittings of an insulator", "method": {"name": "a study of the band edges with spin–orbit coupling, starting from the crystal as relaxed in r²SCAN", "program": "dft", "settings": {"functional": "r2SCAN"}, "run_in": "r²SCAN with spin–orbit coupling", "as_run": ["The DFT code calculated the crystal again in r²SCAN with spin–orbit coupling, self-consistently and with no atom moved."], "in_general": "The DFT code finds the band edges self-consistently with spin–orbit coupling, on the ground state's structure. A Rashba or other linear coefficient is half the slope at which the spins' branches part, from where time reversal joins them. In r²SCAN, split-off energies lie typically 5% under the measurements in Carrier and Wei (arXiv:cond-mat/0403409). One giant Rashba splitting matches Sakano's photoemission (arXiv:1205.3005). The gaps are too narrow. The DFT code gives the levels and spins. Our own scripts take their differences and slopes, and take the crystal field out of a split-off energy by Hopfield's model.", "caveats": ["It is calculated as a normal spinel, with all the Cd on the tetrahedral sites. Real samples can be partly inverted."]}, "notes": ["The DFT code calculated the crystal again in r²SCAN with spin–orbit coupling, self-consistently and with no atom moved.", "The crystal has an inversion, which with time reversal keeps every level twofold, so no band's spins are split."], "values": {"band_gap_with_spin–orbit_coupling_in_r²SCAN_in_eV": 1.56, "split-off_energy_of_the_valence_edge_in_r²SCAN_in_eV": null, "spin_splitting_at_the_valence_edge_in_r²SCAN_in_meV": 0, "linear_coefficient_of_the_valence_edge's_spin_splitting_in_r²SCAN_in_eV_Å": 0, "share_of_Rashba's_pattern_in_the_valence_edge's_spins_in_r²SCAN_in_%": 0, "share_of_the_valence_edge's_spins_on_one_axis_in_r²SCAN_in_%": null, "overall_share_of_the_valence_edge's_spins_on_one_axis_in_r²SCAN_in_%": null, "split-off_energy_of_the_conduction_edge_in_r²SCAN_in_eV": null, "spin_splitting_at_the_conduction_edge_in_r²SCAN_in_meV": 0, "linear_coefficient_of_the_conduction_edge's_spin_splitting_in_r²SCAN_in_eV_Å": 0, "share_of_Rashba's_pattern_in_the_conduction_edge's_spins_in_r²SCAN_in_%": 0, "share_of_the_conduction_edge's_spins_on_one_axis_in_r²SCAN_in_%": null, "overall_share_of_the_conduction_edge's_spins_on_one_axis_in_r²SCAN_in_%": null, "valley_splitting_of_the_valence_edge_in_r²SCAN_in_meV": 0}, "structure": {"origin_choice": 2, "cell": {"a": 9.201}, "sites": [["Cd", "8a", 0.125, 0.125, 0.125], ["In", "16d", 0.5, 0.5, 0.5], ["O", "32e", 0.2631, 0.2631, 0.2631]], "relaxed_in": "r²SCAN", "starting_structure": "a measured one from the Crystallography Open Database"}, "notes_on_the_results": {"notes": ["Band gap with the coupling: 1.56 eV, indirect, from L to Γ, against 1.57 eV without it. At the conduction edge's k-point the direct gap is only 66 meV wider.", "Without the coupling, neither edge is a threefold level that lies clear of the other bands, so no split-off energy is given."]}, "run_times": {"this_calculation": ["r²SCAN+SOC single point with band energies (14 atoms, 4×4×4 k-mesh, with a search for the band edges over many further k-points): 7 s on 16 vCPUs (AMD EPYC)."]}}